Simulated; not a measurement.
{"formula": "ScAlO3", "space_group": "Pnma", "property": "relaxed structure and ground state", "method": {"name": "LAK", "program": "VASP 6.6.1", "in_general": "The crystal is relaxed with density functional theory in VASP, a plane-wave PAW code, using LAK, a meta-GGA functional, with spin. DFT starts from a learned potential's guess (PET-MAD or PET-OMat) where that lies near the starting structure, and from the starting structure too where the guess goes far. A few collinear magnetic orders are tried wherever a moment survives, and the relaxation keeps the starting symmetry unless such an order lowers it. All this is at 0 K, for perfectly ordered crystals, without zero-point energy, spin–orbit coupling, a Hubbard U or long-range dispersion forces. VASP gives the energies, forces and stresses, and our own optimiser moves the atoms and the cell, with the stress corrected for the finite cutoff."}, "values": {"volume_Å3_per_atom": 9.42, "density_g_per_cm3": 4.23, "formation_energy_eV_per_atom": -3.536, "band_gap_eV": 5.28, "least_direct_gap_eV": 5.44, "magnetic_order": "none"}, "structure": {"cell": {"a": 5.246, "b": 7.249, "c": 4.955}, "sites": [["Sc", "4c", 0.0689, 0.25, 0.4789], ["Al", "4a", 0, 0, 0], ["O", "4c", 0.4557, 0.25, 0.6201], ["O", "8d", 0.195, 0.5613, 0.6919]], "relaxed_in": "LAK", "starting_structure": "a measured one from the Crystallography Open Database", "before_relaxation": {"space_group": "Pnma", "cell": {"a": 5.231, "b": 7.2, "c": 4.936}, "sites": [["Sc", "4c", 0.0701, 0.25, 0.4794], ["Al", "4a", 0, 0, 0], ["O", "4c", 0.455, 0.25, 0.6201], ["O", "8d", 0.1941, 0.5611, 0.6909]]}}, "measured": ["Measured at 293 K: a = 5.231 Å, b = 7.200 Å and c = 4.936 Å (Yamanaka et al., Journal of Mineralogical and Petrological Sciences 95, 182, 2000; COD 1544886). The relaxed volume is 1.4% larger. In the measured cell, the relaxed fractional coordinates put every atom within 0.01 Å of its measured place."], "notes_on_the_results": {"notes": ["Relaxed ScAlO₃: space group Pnma, 20 atoms in the primitive cell, 9.42 Å³ per atom, 4.23 g/cm³", "Neighbours: Sc has 8 O at 2.07 to 2.58 Å [1 more O at 3.03 Å]. Al has 6 O (2 at 1.89, 2 at 1.91 and 2 at 1.92 Å) [AlO₆ octahedron]. O1 has 2 Al at 1.92 Å and 2 Sc at 2.07 and 2.15 Å. O2 has 2 Al at 1.89 and 1.91 Å (143° apart) and 3 Sc (1 at 2.12, 1 at 2.33 and 1 at 2.58 Å). The shortest Sc–Al distance is 2.90 Å, Sc–Sc 3.47 Å and Al–Al 3.61 Å.", "Formation energy: −3.536 eV per atom, from hcp Sc (space group P6_3/mmc, ferromagnetic in LAK, unlike the real metal), fcc Al (space group Fm-3m) and O₂ molecules.", "Magnetism: no moments survive from a start with parallel spins.", "Band gap (LAK): 5.28 eV, indirect, from Γ to a point near k = (0, 0, 0.43). The least direct gap is 5.44 eV, at Γ. Here k is in the reciprocal axes of the conventional cell."]}, "run_times": {"this_calculation": ["VASP, LAK single point, 2 runs (20 atoms): 7.1 min (24 k-points, spin-polarised, light settings) and 8.5 min (96 k-points) on 4 vCPUs (AMD EPYC).", "The learned potential PET-OMat, finite-difference Hessian to precondition DFT's relaxation (20 atoms): 12 s on 4 vCPUs (Intel Xeon).", "VASP, LAK relaxation (20 atoms, 24 k-points, 3 steps): 6.0 min on 4 vCPUs (Intel Xeon).", "VASP, LAK single point with band energies (20 atoms, 72 k-points, bands at 117 k-points): 7.7 min on 16 vCPUs (Intel Xeon).", "Together these used 3.5 vCPU-hours."]}}